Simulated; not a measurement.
{"formula": "GeSb4Te7", "space_group": "P-3m1", "property": "core-level binding energy in X-ray photoemission", "of": {"line": "Sb 3d5/2"}, "method": {"name": "HSE06 without the valence electrons' spin–orbit coupling, with a core electron taken out of one atom in a supercell of 108 atoms, and the valence electrons relaxed (ΔSCF)", "program": "dft", "known_error": "In our tests without moments, this calculation in HSE06 put 15 measured lines of elements past Ti too low by 0.4 to 2.8 eV, so only differences between one element's crystals should be set against measurements."}, "notes": ["The hole leaves the supercell charged. The DFT code adds 0.02 eV for its periodic images, with the electrons' permittivity of 28.5 to 48.5 that it gives in r²SCAN.", "Counted from the valence band's top, an energy tells as much of that top as of the atom's charge, and a spectrum that is counted from the Fermi level would lie higher.", "If the valence band's top is mainly of the p states of Te, spin–orbit coupling would raise it, and the energy with it, by tenths of an eV.", "The sites of Sb are numbered as the structure lists them, and a value without a site is the mean over its atoms.", "The energies are the calculation's own, with no measured line to set their scale. In the supercell, the DFT code's search for a lower state of the electrons was off. Satellites, vibrations and surfaces are left out.", "The remaining notes are on the crystal's structure and ground state.", "Without spin–orbit coupling, a narrow gap in r²SCAN+rVV10 of a compound of Sb, Te, Hg or Tl can be too wide as well as too narrow.", "With spin–orbit coupling a gap in r²SCAN+rVV10 is usually too narrow, so it needn't be nearer the real one than the gap without."], "values": {"binding_energy_from_the_valence_band_top_eV": 526.17, "binding_energy_from_the_valence_band_top_by_site_eV": {"Sb1": 526.16, "Sb2": 526.17}, "counted_from": "the valence band's top"}, "structure": {"cell": {"a": 4.27, "c": 24.055}, "sites": [["Ge", "1a", 0, 0, 0], ["Sb", "2d", "1/3", "2/3", 0.1528], ["Sb", "2d", "1/3", "2/3", 0.4176], ["Te", "1b", 0, 0, 0.5], ["Te", "2c", 0, 0, 0.2234], ["Te", "2d", "1/3", "2/3", 0.6533], ["Te", "2d", "1/3", "2/3", 0.9304]], "relaxed_in": "r²SCAN+rVV10", "starting_structure": "a calculated one from the Materials Project"}, "ground_state": {"method": "r²SCAN+rVV10", "program": "dft", "energy_above_hull_meV_per_atom": 2, "magnetic_order": "none"}, "notes_on_the_results": {"notes": ["The same calculation in plain r²SCAN gives a mean of 528.71 eV. Part of that difference is the core's own, and alike in all of the element's crystals.", "The energies include +0.11 eV, by which a finer search of the k-points moves their zero in the ground state's own functional."]}, "run_times": {"this_property": ["HSE06 single point (12 atoms, 36 k-points): 26 s on 16 vCPUs (AMD EPYC).", "r²SCAN DFPT permittivity and Born charges with their ground state (12 atoms, 144 k-points, 441-point k-mesh for the density and further k-points of its own for the field's response): 2.0 min on 16 vCPUs (AMD EPYC).", "pydefect, image-charge correction: 2 s on 4 vCPUs (AMD EPYC).", "HSE06 ΔSCF core-level binding energy from a ground state and a spin-polarised core-hole run, 2 runs (108 atoms, 4 k-points): 4.8 h each on 32 vCPUs (Intel Xeon).", "r²SCAN+rVV10 single point (12 atoms, 36 k-points): 9 s on 4 vCPUs (AMD EPYC).", "r²SCAN single point (12 atoms, 36 k-points): 10 s on 4 vCPUs (AMD EPYC).", "r²SCAN ΔSCF core-level binding energy from a ground state and a spin-polarised core-hole run, 2 runs (108 atoms, 4 k-points): 5.1 to 5.6 min each on 16 vCPUs (AMD EPYC).", "Together these used 310 vCPU-hours."]}}